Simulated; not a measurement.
{"formula": "Fe2CoNi3", "space_group": "Cmmm", "property": "magnetocrystalline anisotropy and orbital moments", "method": {"name": "r²SCAN with spin–orbit coupling, in the projected form, by second variation, summed by tetrahedra", "program": "dft", "known_error": "On 20 ferromagnetic metals in our tests, given their measured structures and orders, it had the measured easy direction for 16 and the anisotropy constant within a factor of two for 10, but another order can reverse its sign. r²SCAN has no unique form for spins that can tilt. On 60 random magnets with small cells, in the DFT code but with smearing, older PAW data and coarser k-meshes, the spin–orbit part in its multicollinear form, which we trust less, differed from the projected form's by a median of 21%, and had the other sign for 6. In the projected form, second variation came within 10% of self-consistent runs for 56 of the 58 of those that had both."}, "notes": ["The anisotropy field is 2K/M, the magnetic hardness is √(K/μ₀M²), and the bound on the energy product is for a coercivity as large as that field.", "The anisotropy is for 0 K, and includes the dipolar energy. We haven't tested the orbital moments against measurements.", "An element's sites are numbered as they come in the structure.", "The remaining notes are on the crystal's structure and ground state.", "r²SCAN puts the magnetic metals Cr, Fe and Co too low in energy beside many of their compounds, so one that has been made can seem unstable, most of all where that element is among its competing phases.", "r²SCAN can give a metal moments that are too large, or that the real one lacks, and can choose the wrong order."], "values": {"anisotropy_constant_MJ_per_m3": 0.29, "anisotropy_energy_meV_per_magnetic_atom": 0.02, "easy_axis": "a", "hard_axis": "c", "direction_is_clear_of_the_k_point_error": true, "anisotropy_field_T": 0.42, "magnetic_hardness_parameter": 0.35, "bound_on_the_energy_product_kJ_per_m3": 443, "spin_magnetisation_T": 1.74, "orbital_moments_μB": {"spins along a": {"Fe": 0.053, "Co": 0.075, "Ni1": 0.044, "Ni2": 0.044}, "spins along b": {"Fe": 0.052, "Co": 0.074, "Ni1": 0.041, "Ni2": 0.042}}}, "structure": {"cell": {"a": 3.5, "b": 10.615, "c": 3.556}, "sites": [["Fe", "4i", 0, 0.3384, 0], ["Co", "2a", 0, 0, 0], ["Ni", "2c", 0.5, 0, 0.5], ["Ni", "4j", 0, 0.166, 0.5]], "relaxed_in": "r²SCAN", "starting_structure": "a calculated one from the Alexandria database"}, "ground_state": {"method": "r²SCAN", "program": "dft", "energy_above_hull_meV_per_atom": 53, "magnetic_order": "ferromagnetic"}, "notes_on_the_results": {"notes": ["Spin–orbit coupling is added to the collinear state by second variation. In r²SCAN the spin moments within atomic spheres are Fe 3.06, Co 1.93, Ni1 0.80, Ni2 0.81 μB. The magnetic atoms are taken to be those of Fe, Co, Ni1 and Ni2.", "The easiest direction is a. Spins along b cost 0.0200 meV per magnetic atom more, and along c, the hardest, 0.0373. The barrier between the first two is K = 0.291 MJ/m³, to within about 0.024 from the k-points and how they are summed.", "In meV per magnetic atom, the energy along b less that along a is made of +0.0188 from spin–orbit coupling in second variation with smearing, +0.0013 from removing the smearing and −0.0002 from the dipolar fields between the atoms (without a sample's shape). Half the change in each element's spin–orbit energy is Fe +0.0083, Co −0.0014, Ni +0.0118. That splits what two elements cause together equally between them, and would add up to the first part if second order were exact.", "Orbital moments are means over a site's atoms, projected on orthogonalised (Löwdin) atomic orbitals, in second variation, and positive where parallel to the atom's spin.", "The dipolar part is summed over the spin density of the run without spin–orbit coupling. It leaves out each atom's field on itself, taking an atom to be all the points that lie nearest to it. With touching spheres as the atoms, it would be −0.0001 meV per magnetic atom, in place of −0.0002.", "In its projected form, r²SCAN sees the spin density only along the direction that is being tested, so a tilt of the spins away from that direction has no exchange field.", "The finest k-mesh has 4,608 points. The directions' energies are summed on it by tetrahedra, which have no smearing but converge more slowly with the k-mesh. The density, the spin and orbital moments and the elements' shares have a Gaussian smearing of 0.1 eV. The PAW data and the cutoff, of 561 eV, are the defaults of the DFT code."]}, "run_times": {"this_property": ["r²SCAN single point (6 atoms, 576 k-points, spin-polarised): 27 s on 4 vCPUs (Intel Xeon).", "NumPy and SciPy, dipolar sum over the spin density: 3 s on 4 vCPUs (Intel Xeon).", "r²SCAN single point with force-theorem magnetic anisotropy, continued from the converged state (6 atoms, 576 k-points, 4,608-point k-mesh for the non-self-consistent bands, spin-polarised): 2.9 min on 4 vCPUs (Intel Xeon).", "Together these used 14 vCPU-minutes."]}}